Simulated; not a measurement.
{"formula": "BeAl2SiN4", "space_group": "I-42m", "property": "point defect", "of": {"defect": "O on N's site"}, "method": {"name": "HSE06 supercell at one k-point, with the atoms held where r²SCAN left them after a search in PBEsol, and corrected for its size", "program": "VASP 6.6.1, with our DFT code for the band gap and the permittivities, and pydefect 0.10.1 for the correction", "known_error": "Twenty donors' levels were 0.13 eV from measured ones on average, but the eight deeper than 0.1 eV were 0.3 off and the worst 1.2."}, "notes": ["Charges from +1 to −1 were calculated, in a supercell of 96 atoms whose images lie 9.9 Å apart. There, at one mean-value k-point, away from Γ, VASP relaxed nine defect structures with PBEsol, and then, with r²SCAN, the best at each charge that the defect held. A relaxation stops, often at its first step in the second functional, once it is predicted to gain under 4 meV more in the first or 8 meV in the second, and that gain is counted. One that runs out of steps may have up to 50 meV left. The size correction (after Kumagai and Oba) uses a static permittivity of 8.1 to 8.8 by axis.", "Only the nearest neighbours are listed, so longer bonds may be left out.", "The remaining notes are on the crystal's structure and ground state.", "The gap in r²SCAN is typically 20 to 30% too narrow, by our tests."], "caution": "Some of these results are doubtful; see the notes after them.", "structure": {"cell": {"a": 4.22, "c": 8.446}, "sites": [["Be", "2a", 0, 0, 0], ["Al", "4d", 0, 0.5, 0.25], ["Si", "2b", 0, 0, 0.5], ["N", "8i", 0.2435, 0.2435, 0.3831]], "relaxed_in": "r²SCAN", "starting_structure": "a calculated one from the Alexandria database"}, "values": {"host_band_gap_eV": 4.69, "stable_charges": [1, 0], "transition_levels": [{"charges": "+1/0", "above_valence_band_eV": 4.62, "below_conduction_band_eV": 0.07, "kind": "shallow donor"}]}, "ground_state": {"method": "r²SCAN", "program": "our DFT code", "energy_above_hull_meV_per_atom": 50, "magnetic_order": "none"}, "notes_on_the_results": {"notes": ["VASP then ran HSE06 on two of the defect's structures and on the perfect cell, with the atoms held. Those are the states that were stable in r²SCAN or might become so, and the hybrid hasn't tested any other charge. The valence-band top is the perfect cell's highest level, moved by r²SCAN's step from its k-point to the true top, and the gap of 4.7 eV is HSE06's by our DFT code.", "As the Fermi level rises through the gap, the defect's charge goes from +1 to 0. (+1/0) is shallow: no deeper state of its electron was found, and a hydrogen-like model with a calculated band mass of 0.38 free-electron masses binds it by roughly 0.07 eV. No negative state was found to be stable in the gap.", "Counting from the valence-band top, the study from r²SCAN's energies, in the same gap, has (+1/0) shallow, about 0.07 eV from the conduction-band bottom by a hydrogen-like model.", "At a charge of +1, it has 1 Si at 1.78 Å and 2 Al at 1.88 Å, where N had 1 Si at 1.76 Å, 1 Be at 1.82 Å and 2 Al at 1.87 Å (of which 1 Be is now 2.21 Å away).", "A shallow level's depth isn't the hybrid's own, since the model takes its mass and permittivity from the study in r²SCAN. HSE06 often makes so wide a gap too narrow, by a few tenths of an eV or, in the widest, by over 2 eV, so levels may lie further from one edge or both than is given, and one just inside the true gap may be missed."]}, "run_times": {"this_property": ["Our DFT code, r²SCAN single point (8 atoms, 128 k-points): 5 s on 4 vCPUs (Intel Xeon 6975P-C).", "Our DFT code, HSE06 single point with band energies (8 atoms, 75 k-points, bands at 1 k-point): 6 s on 16 vCPUs (Intel Xeon Platinum 8488C).", "Our DFT code, r²SCAN single point with band energies (8 atoms, 245 k-points, bands at 4 k-points): 7 s on 4 vCPUs (Intel Xeon Platinum 8259CL).", "Our DFT code, r²SCAN DFPT Γ-point phonons, permittivity and Born charges with their ground state (8 atoms, 128 k-points, further k-points of its own for the field's response): 20 s on 4 vCPUs (Intel Xeon Platinum 8124M).", "pydefect, finite-size charge corrections, 9 runs: 2 to 3 s each on 4 vCPUs, summing to 20 s.", "Its runs, timed or not, include those on the perfect crystal, and the semilocal search for the defect's structures."]}}